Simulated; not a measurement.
{"formula": "TbFe(CN)6·4H2O", "space_group": "Cmcm", "property": "band gap and magnetic moments under pressure", "method": {"name": "r²SCAN+rVV10, from cells of slightly less and more volume with the shape and atoms relaxed, at 0 K", "program": "our DFT code", "known_error": "In our tests of r²SCAN on nine mostly stiff crystals without moments, the gap's dE/d ln V was on average 1.0 eV from the measured one and its dE/dP 7 meV per GPa, though a soft crystal's error per GPa can be many times that, and those tests say nothing of a magnet's slopes; none of those tests used our PAW files with 4f in the core."}, "notes": ["With 4f held in the core, the band edges are those of the other electrons, and the real crystal may have a 4f level between them.", "The remaining notes are on the crystal's structure and ground state.", "Tb is calculated as trivalent, with its 4f electrons held in the core, so their moment and levels are left out. Its PAW file is pslibrary's, regenerated with an added f projector that was set by agreement with VASP.", "Tb's filled 4f level can really lie above the anions' bands, and narrow the gap greatly.", "Without a U, the gap in r²SCAN+rVV10 of a compound with moments on an open d shell can be several times too narrow.", "r²SCAN+rVV10 can choose the wrong magnetic order, or give one to a crystal that really has none."], "caution": "The crystal's structure or ground state is in some doubt; see the notes after the results.", "values": {"gap_slope_with_pressure_meV_per_GPa": -38.7, "gap_slope_with_log_volume_eV": 1.52, "least_direct_gap_slope_with_log_volume_eV": 1.79, "log_moment_slope_with_log_volume": 0.02, "hydrostatic_bulk_modulus_GPa": 39.3}, "structure": {"cell": {"a": 7.35, "b": 12.605, "c": 13.34}, "sites": [["Tb", "4c", 0, 0.3208, 0.25], ["Fe", "4a", 0, 0, 0], ["C", "8f", 0, 0.1387, 0.0544], ["C", "16h", 0.186, 0.0461, 0.589], ["O", "8f", 0, 0.3466, 0.6028], ["O", "8g", 0.2466, 0.7094, 0.25], ["N", "8f", 0, 0.2233, 0.0893], ["N", "16h", 0.1988, 0.4244, 0.1415], ["H", "8f", 0, 0.3158, 0.5358], ["H", "8f", 0, 0.4228, 0.5943], ["H", "16h", 0.1731, 0.3079, 0.691]], "relaxed_in": "r²SCAN+rVV10", "starting_structure": "a calculated one from the Open Quantum Materials Database"}, "ground_state": {"method": "r²SCAN+rVV10", "program": "our DFT code", "energy_above_hull_meV_per_atom": 261, "band_gap_eV": 0.77, "magnetic_order_without_4f_moments": "antiferromagnetic", "kind_of_order_is_decided_in_this_method": false}, "notes_on_the_results": {"notes": ["With 2% less and more volume (steps of 0.02 in ln V), and the shape and atoms relaxed, in the same magnetic order, the pressure changes by +0.82 and −0.75 GPa, which is a bulk modulus of 39.3 GPa. Each 1% of volume changes a by 0.29%, b by 0.51% and c by 0.21%.", "The r²SCAN+rVV10 gap changes by −30 meV when squeezed and by +30 meV when stretched, so dE/d ln V is 1.52 eV and dE/dP is −38.7 meV per GPa.", "The least direct gap changes by −36 meV when squeezed and by +35 meV when stretched, so its dE/d ln V is 1.79 eV and its dE/dP is −45.6 meV per GPa.", "The integral of the spin density's size, which is 0.06 μB per atom, changes by −0.05% when squeezed and by +0.05% when stretched, so d ln m/d ln V is 0.02.", "The remaining notes are on the crystal's structure and ground state.", "The magnetic order is undecided, since the lowest states are too close to rank with confidence.", "The gap depends on the order: in r²SCAN+rVV10 and on the same k-points, another state, with a net moment of 1.0 μB per formula unit, has a gap that is 0.12 eV narrower."]}, "run_times": {"this_property": ["Our DFT code, r²SCAN+rVV10 relaxation in a fixed cell, 6 runs (52 atoms, 75 k-points, spin-polarised): from 42 s (3 steps) to 3.4 min (5 steps) on 16 vCPUs, summing to 9.5 min.", "Our DFT code, r²SCAN+rVV10 single point with band energies, 3 runs (52 atoms, 75 k-points, bands at 16 k-points, spin-polarised): 55 to 66 s each on 16 vCPUs (Intel Xeon), summing to 3.1 min.", "Together these used 3.4 vCPU-hours."]}}